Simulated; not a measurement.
{"formula": "MgZrWO6", "space_group": "P4_2nm", "property": "phonon spectrum", "method": {"name": "harmonic phonons by finite displacements in r²SCAN", "program": "The DFT code for the forces and phonopy 4.13 for the interpolation, with our own scripts for the force constants and sums", "known_error": "In our tests of r²SCAN on insulators without moments, the highest optical frequency at Γ, without any longitudinal shift, was typically 1.3% from the measured one (91 crystals) and the entropy at 298 K 1.2% (62), with nine in ten within about 6 and 4%, but one soft polar mode was 30% too low."}, "notes": ["The force constants are from frozen waves at 6 distinct wavevectors, on a superlattice that is at least 9 Å across.", "The LO–TO splitting is from Born charges and ε∞ found by perturbation theory with r²SCAN.", "On a superlattice under 10 Å across the displacements may be off by 5% or more, since it has few of the long waves on which they rest.", "The sums over the modes are given whether or not the crystal survives to each temperature, and leave out anharmonicity and thermal expansion.", "An instability between the calculated wavevectors could be missed, as could a weak one to a uniform strain.", "The Debye temperature is that of a Debye spectrum with the same mean frequency, and can lie far from the usual one, which rests on the sound waves.", "The dispersion's lines are in the reciprocal axes of the conventional cell, and run from Γ up to the wave that doubles the primitive cell. A point with * is interpolated, which is least sure for the lowest branches, and can make a real mode imaginary. At ζ = 0 the longitudinal modes have their shift for that direction. On a superlattice under 10 Å across, a low mode with * can be off by half or more, as one was in our test of HfVGe.", "The values leave out spin–orbit coupling.", "The remaining notes are on the crystal's structure and ground state.", "The gap in r²SCAN is typically 20 to 30% too narrow, by our tests."], "structure": {"cell": {"a": 4.75, "c": 9.275}, "sites": [["Mg", "2a", 0, 0, 0], ["Zr", "2a", 0, 0, 0.3316], ["W", "2a", 0, 0, 0.667], ["O", "4c", 0.1906, 0.1906, 0.5149], ["O", "4c", 0.1908, 0.1908, 0.8217], ["O", "4c", 0.2126, 0.2126, 0.1691]], "relaxed_in": "r²SCAN", "starting_structure": "a calculated one from the Alexandria database"}, "values": {"has_imaginary_modes": false, "highest_frequency_cm-1": 877, "optical_frequencies_at_gamma_cm-1": [29, 29, 128, 138, 142, 142, 172, 172, 187, 227, 234, 240, 240, 245, 245, 261, 282, 282, 293, 293, 311, 317, 326, 326, 365, 365, 395, 395, 410, 417, 417, 425, 434, 452, 452, 467, 515, 515, 529, 529, 529, 542, 598, 618, 618, 625, 659, 678, 766, 860, 877], "frequencies_at_zone_boundary_cm-1": {"M": [19, 19, 70, 70, 105, 105, 119, 119, 156, 156, 233, 233, 244, 244, 245, 245, 257, 257, 259, 259, 291, 291, 334, 334, 360, 360, 361, 361, 366, 366, 373, 373, 385, 385, 444, 444, 447, 447, 470, 470, 499, 499, 513, 513, 549, 549, 627, 627, 687, 687, 781, 781, 853, 853], "A": [31, 31, 73, 73, 114, 114, 131, 152, 165, 165, 224, 237, 237, 237, 240, 240, 240, 248, 256, 259, 259, 259, 350, 350, 356, 357, 362, 367, 372, 372, 389, 389, 400, 407, 425, 435, 444, 444, 470, 470, 485, 513, 514, 514, 544, 544, 628, 628, 681, 692, 779, 782, 851, 854], "Z": [34, 34, 56, 56, 112, 112, 125, 125, 148, 148, 189, 189, 216, 216, 233, 233, 245, 245, 280, 280, 291, 291, 307, 307, 321, 321, 374, 374, 397, 397, 416, 416, 424, 424, 447, 447, 453, 453, 515, 515, 527, 527, 530, 530, 605, 605, 618, 618, 646, 646, 774, 774, 873, 873], "X": [67, 67, 120, 120, 134, 134, 139, 139, 162, 162, 189, 189, 225, 225, 238, 238, 253, 253, 275, 275, 297, 297, 301, 301, 332, 332, 372, 372, 384, 384, 403, 403, 416, 416, 420, 420, 434, 434, 502, 502, 514, 514, 556, 556, 590, 590, 655, 655, 666, 666, 782, 782, 858, 858], "R": [78, 78, 115, 115, 128, 128, 144, 144, 180, 180, 200, 200, 210, 210, 228, 228, 246, 246, 269, 269, 293, 293, 304, 304, 321, 321, 379, 379, 382, 382, 402, 402, 422, 422, 426, 426, 445, 445, 488, 488, 515, 515, 559, 559, 589, 589, 652, 652, 670, 670, 782, 782, 856, 856]}, "dispersion_cm-1": {"(ζ, 0, 0)": {"ζ = 0": [0, 0, 0, 29, 33, 128, 138, 142, 150, 172, 183, 187, 227, 234, 240, 245, 245, 261, 274, 282, 292, 293, 311, 317, 320, 326, 365, 365, 369, 395, 399, 410, 417, 425, 433, 434, 453, 463, 467, 515, 518, 529, 529, 542, 598, 616, 618, 625, 659, 678, 766, 805, 860, 877], "ζ = 1/4*": [49, 64, 71, 85, 100, 132, 142, 147, 162, 167, 178, 189, 223, 224, 232, 238, 252, 265, 278, 285, 294, 299, 303, 312, 313, 337, 361, 368, 377, 392, 405, 406, 407, 420, 428, 437, 440, 442, 487, 506, 518, 526, 540, 540, 595, 612, 633, 636, 670, 672, 766, 803, 857, 869], "ζ = 1/2": [67, 67, 120, 120, 134, 134, 139, 139, 162, 162, 189, 189, 225, 225, 238, 238, 253, 253, 275, 275, 297, 297, 301, 301, 332, 332, 372, 372, 384, 384, 403, 403, 416, 416, 420, 420, 434, 434, 502, 502, 514, 514, 556, 556, 590, 590, 655, 655, 666, 666, 782, 782, 858, 858]}, "(ζ, ζ, 0)": {"ζ = 0": [0, 0, 0, 29, 33, 128, 138, 142, 150, 172, 183, 187, 227, 234, 240, 245, 245, 261, 274, 282, 292, 293, 311, 317, 320, 326, 365, 365, 369, 395, 399, 410, 417, 425, 433, 434, 453, 463, 467, 515, 518, 529, 529, 542, 598, 616, 618, 625, 659, 678, 766, 805, 860, 877], "ζ = 1/4*": [49, 65, 67, 84, 125, 131, 134, 142, 162, 167, 184, 210, 213, 227, 233, 260, 263, 270, 272, 275, 287, 287, 304, 305, 340, 351, 362, 364, 374, 381, 391, 395, 407, 407, 420, 442, 443, 465, 466, 496, 517, 523, 530, 539, 571, 588, 623, 642, 661, 692, 767, 810, 855, 866], "ζ = 1/2": [19, 19, 70, 70, 105, 105, 119, 119, 156, 156, 233, 233, 244, 244, 245, 245, 257, 257, 259, 259, 291, 291, 334, 334, 360, 360, 361, 361, 366, 366, 373, 373, 385, 385, 444, 444, 447, 447, 470, 470, 499, 499, 513, 513, 549, 549, 627, 627, 687, 687, 781, 781, 853, 853]}, "(0, 0, ζ)": {"ζ = 0": [0, 0, 0, 29, 29, 128, 138, 142, 142, 172, 172, 187, 227, 234, 240, 240, 245, 245, 282, 282, 283, 293, 293, 317, 326, 326, 362, 365, 395, 395, 410, 417, 417, 425, 434, 453, 453, 465, 515, 515, 529, 529, 529, 534, 598, 614, 618, 618, 631, 659, 766, 782, 869, 877], "ζ = 1/4*": [28, 28, 39, 39, 69, 128, 128, 133, 144, 170, 180, 180, 225, 228, 228, 245, 245, 248, 265, 287, 287, 299, 299, 306, 324, 324, 369, 370, 396, 396, 415, 416, 416, 431, 432, 453, 453, 460, 515, 515, 528, 528, 529, 533, 600, 610, 618, 618, 636, 655, 768, 780, 870, 876], "ζ = 1/2": [34, 34, 56, 56, 112, 112, 125, 125, 148, 148, 189, 189, 216, 216, 233, 233, 245, 245, 280, 280, 291, 291, 307, 307, 321, 321, 374, 374, 397, 397, 416, 416, 424, 424, 447, 447, 453, 453, 515, 515, 527, 527, 530, 530, 605, 605, 618, 618, 646, 646, 774, 774, 873, 873]}}, "density_of_states": {"bin_width_cm-1": 50, "percent_of_modes": [1, 5, 8, 7, 9, 11, 7, 10, 11, 5, 7, 3, 4, 4, 0, 3, 1, 4]}, "mean_frequency_cm-1": 378, "mean_frequency_by_element_cm-1": {"Mg": 302, "Zr": 205, "W": 183, "O": 452}, "debye_temperature_of_the_mean_frequency_K": 725, "widest_gap_cm-1": 68, "branch_groups": [{"branches": 50, "range_cm-1": [0, 695], "kinetic_energy_percent": {"O": 64, "Mg": 12, "W": 12, "Zr": 12}}, {"branches": 2, "range_cm-1": [763, 814], "kinetic_energy_percent": {"O": 94}}, {"branches": 2, "range_cm-1": [851, 877], "kinetic_energy_percent": {"O": 98}}], "zero_point_energy_meV_per_atom": 70.3, "vibrational_free_energy_meV_per_atom": {"50 K": 70, "100 K": 69, "200 K": 61, "298 K": 45, "600 K": -36, "1000 K": -200}, "vibrational_entropy_J_per_K_mol_atoms": {"50 K": 1.2, "100 K": 4.2, "200 K": 11.5, "298 K": 18.2, "600 K": 32.9, "1000 K": 45.0}, "isochoric_heat_capacity_J_per_K_mol_atoms": {"50 K": 2.4, "100 K": 6.9, "200 K": 14.5, "298 K": 18.6, "600 K": 22.9, "1000 K": 24.2}, "isochoric_specific_heat_at_298_K_J_per_g_K": 0.424, "mean_on_site_force_constant_N_per_m": {"Mg": 144, "Zr": 323, "W": 592, "O": 228}, "rms_displacement_along_one_axis_at_298_K_Å": {"Mg": 0.076, "Zr": 0.083, "W": 0.066, "O": 0.077}, "rms_displacement_along_one_axis_at_0_K_Å": {"Mg": 0.051, "Zr": 0.037, "W": 0.028, "O": 0.054}, "rms_displacement_by_axis_at_298_K_Å": {"Mg": {"c": 0.066, "perpendicular to c": 0.08}, "Zr": {"c": 0.066, "perpendicular to c": 0.09}, "W": {"c": 0.057, "perpendicular to c": 0.07}, "O": {"c": 0.072, "perpendicular to c": 0.079}}}, "ground_state": {"method": "r²SCAN", "program": "dft", "energy_above_hull_meV_per_atom": 73, "magnetic_order": "none"}, "notes_on_the_results": {"notes": ["The optical frequencies at Γ are without the shift of the longitudinal modes, which takes none above the highest.", "The zone's boundary is listed only where a wave doubles the cell. The softest mode there has 49% of its kinetic energy on Zr and 48% on W, and moves the atoms mostly perpendicular to c. Zr moves furthest."]}, "run_times": {"this_property": ["r²SCAN single point, 19 runs (18 atoms, 64 k-points): 14 to 23 s each on 4 vCPUs (AMD EPYC), summing to 6.5 min.", "r²SCAN single point, 56 runs (36 atoms, 32 k-points): 9 to 19 s each on 16 vCPUs (AMD EPYC), summing to 14 min.", "r²SCAN DFPT permittivity and Born charges with their ground state (18 atoms, 64 k-points, further k-points of its own for the field's response): 13 s on 16 vCPUs (AMD EPYC).", "phonopy, phonon spectrum and thermal properties from given force constants (18 atoms): 3 s on 4 vCPUs (AMD EPYC).", "phonopy, phonon density of states from given force constants (18 atoms): 2 s on 4 vCPUs (AMD EPYC).", "phonopy, phonon dispersion from given force constants (18 atoms): 2 s on 4 vCPUs (AMD EPYC).", "Together these used 4.3 vCPU-hours."]}}